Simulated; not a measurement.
{"formula": "Ag(C6H6N4)(PF6)", "space_group": "P-1", "property": "effective masses", "method": {"name": "r²SCAN+rVV10 without spin–orbit coupling or phonons, as the bare bands' conductivity masses, averaged over each edge's carriers at 300 K", "program": "The DFT code and BoltzTraP2 26.3.1", "known_error": "In our tests against HSE06 with spin–orbit coupling, r²SCAN's mean masses were 8% off for the electrons of 12 semiconductors and 13% off for the holes of nine, which were mostly too light."}, "notes": ["A carrier's mass is the harmonic mean over directions.", "The distance to the next band is the least at one k-point, among the states within 0.1 eV of the edge.", "Values are capped at 50 mₑ. A heavier mass is only rough, and the interpolation's noise can make it far too light.", "Coordinates of k are in the reciprocal axes of the conventional cell.", "The remaining notes are on the crystal's structure and ground state.", "r²SCAN+rVV10 puts Cu's and Ag's filled d levels too high, so such a compound's gap is typically 0.6 to 1.1 eV too narrow, and can close."], "values": {"electron_mass_mₑ": 2.0, "electron_masses_by_direction_mₑ": {"at 8° from [1−10]": 0.84, "at 9° from [110]": 3.6, "normal to the ab plane": "over 50"}, "electron_density_of_states_mass_mₑ": 3.6, "effective_density_of_conduction_states_at_300_K_per_cm3": 1.7e+20, "conduction_bottom_at": "zone-boundary point k = (0.5, 0, 0)", "distance_to_the_next_conduction_band_eV": 0.57, "hole_mass_mₑ": 2.3, "hole_masses_by_direction_mₑ": {"at 5° from a": 1.2, "at 17° from b": 2.2, "normal to the ab plane": "over 50"}, "hole_density_of_states_mass_mₑ": 3.9, "effective_density_of_valence_states_at_300_K_per_cm3": 1.9e+20, "valence_top_at": "zone-boundary point k = (−0.5, 0.5, 0.5)", "distance_to_the_next_valence_band_eV": 0.64}, "structure": {"cell": {"a": 5.155, "b": 6.819, "c": 9.073, "alpha": 108.75, "beta": 105.8, "gamma": 111.23}, "sites": [["Ag", "1a", 0, 0, 0], ["C", "2i", 0.2451, 0.6408, 0.9475], ["C", "2i", 0.3592, 0.2087, 0.8004], ["C", "2i", 0.4747, 0.5992, 0.0337], ["P", "1h", 0.5, 0.5, 0.5], ["N", "2i", 0.2692, 0.8414, 0.053], ["N", "2i", 0.4901, 0.0703, 0.7943], ["H", "2i", 0.0658, 0.5367, 0.8156], ["H", "2i", 0.1647, 0.1649, 0.6884], ["H", "2i", 0.4228, 0.913, 0.6944], ["F", "2i", 0.1386, 0.3076, 0.4208], ["F", "2i", 0.4042, 0.6894, 0.4661], ["F", "2i", 0.4873, 0.3979, 0.3093]], "relaxed_in": "r²SCAN+rVV10", "starting_structure": "a measured one from the Crystallography Open Database"}, "ground_state": {"method": "r²SCAN+rVV10", "program": "dft", "energy_above_hull_meV_per_atom": 193, "magnetic_order": "none"}, "notes_on_the_results": {"notes": ["Electrons, whose edge lies at the zone-boundary point k = (0.5, 0, 0): 0.84 mₑ at 8° from [1−10], 3.65 at 9° from [110] and 90 normal to the ab plane, with a harmonic mean of 2.03. Their density-of-states mass, with all bands and valleys, is 3.65 mₑ. At the edge's own wavevector, the next band lies 0.77 eV higher. Among the states within 0.1 eV of the edge, that vertical distance falls to about 0.57 eV.", "Holes, whose edge lies at the zone-boundary point k = (−0.5, 0.5, 0.5): 1.21 mₑ at 5° from a, 2.22 at 17° from b and 360 normal to the ab plane, with a harmonic mean of 2.35. Their density-of-states mass, with all bands and valleys, is 3.86 mₑ. At the edge's own wavevector, the next band lies 0.84 eV lower. Among the states within 0.1 eV of the edge, that vertical distance falls to about 0.64 eV.", "The remaining notes are on the crystal's structure and ground state.", "Its volume ends 7% smaller than in the measured structure from which it began. The calculation leaves out thermal and zero-point expansion.", "The crystal's relaxation began in space group P-1 with 48 atoms in the primitive cell, and ended within 0.03 Å of a smaller cell in that group."]}, "run_times": {"this_property": ["r²SCAN+rVV10 single point with band energies, 5 runs (24 atoms, 48 k-points): from 11 s (bands at 122 k-points) to 37 s (bands at 264 k-points) on 16 vCPUs, summing to 96 s.", "BoltzTraP2, band interpolation and Boltzmann transport (24 atoms, 4 bands, 646 irreducible k-points): 9 s on 4 vCPUs (Intel Xeon).", "Together these used 26 vCPU-minutes."]}}